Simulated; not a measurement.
{"formula": "YMg3Sn6", "space_group": "P2_1/m", "property": "plasma frequency and Fermi velocity", "method": {"name": "r²SCAN", "program": "The DFT code and BoltzTraP2 26.3.1", "known_error": "In our tests on 28 metals, its plasma frequencies missed the measured ones by 13% in the median and were mostly too high, most of all in the magnets Fe and FeSn, at 1.7 and 2.6 times the measured."}, "notes": ["BoltzTraP2 interpolated the bands from 6300 irreducible k-points. The sums over the Fermi surface are at 300 K, without spin–orbit coupling. The plasma frequency is Drude's, unscreened. All electrons are taken to have one mean free path λ, which isn't calculated. Correlations that make electrons heavier are left out.", "The remaining notes are on the crystal's structure and ground state.", "r²SCAN puts grey tin, the reference for Sn, about 0.1 eV per atom too far below white tin, the metal (against the real difference in Mehl et al., arXiv:2010.07168). So a metal's formation energy can be about 0.1 eV too high for each Sn atom, as our fit to measured intermetallics also finds, with a wide scatter. That changes its energy above the hull only where elemental Sn is a competing phase."], "caution": "The crystal's structure or ground state is in some doubt; see the notes after the results.", "structure": {"cell": {"a": 10.223, "b": 4.474, "c": 11.248, "beta": 81.36}, "sites": [["Y", "2e", 0.0573, 0.25, 0.3413], ["Mg", "2e", 0.2196, 0.25, 1.0115], ["Mg", "2e", 0.4479, 0.25, 0.5947], ["Mg", "2e", 0.6396, 0.25, 0.1932], ["Sn", "2e", 0.1719, 0.25, 0.715], ["Sn", "2e", 0.3696, 0.25, 0.3404], ["Sn", "2e", 0.5119, 0.25, 0.9106], ["Sn", "2e", 0.7697, 0.25, 0.5085], ["Sn", "2e", 0.7913, 0.25, 0.8191], ["Sn", "2e", 0.9228, 0.25, 0.0958]], "relaxed_in": "r²SCAN", "starting_structure": "a calculated one from the Alexandria database"}, "values": {"plasma_frequency_eV": 3.22, "rms_fermi_velocity_1e5_m_per_s": 5.28, "resistivity_times_mean_free_path_1e-16_ohm_m2": 27.0, "lowest_plasma_frequency_eV": 1.78, "highest_plasma_frequency_eV": 4.18, "resistivity_times_mean_free_path_along_best_axis_1e-16_ohm_m2": 16.9, "resistivity_times_mean_free_path_along_worst_axis_1e-16_ohm_m2": 72.0}, "ground_state": {"method": "r²SCAN", "program": "dft", "energy_above_hull_meV_per_atom": 143, "magnetic_order": "none"}, "notes_on_the_results": {"notes": ["The plasma frequency is 4.18 eV along b, 3.25 normal to the ab plane and 1.78 along a, with a root mean square of 3.22. On their own k-mesh, these sums have 0.36 states per eV and atom at the Fermi level.", "The resistivity times λ is 16.9 × 10⁻¹⁶ Ω m² along b, 26.3 normal to the ab plane and 72.0 along a, with a harmonic mean of 27.0.", "The remaining notes are on the crystal's structure and ground state.", "The crystal's relaxation moved far from the starting structure.", "Started from a learned potential's guess instead, DFT relaxes the crystal into another form, with space group P2_1/m and 25.86 Å³ per atom, which is 31 meV per atom lower, and which the energy above the hull doesn't count."]}, "run_times": {"this_property": ["r²SCAN single point with band energies, 16 runs (20 atoms, 100 k-points): from 23 s (bands at 50 k-points) to 3.5 min (bands at 1,260 k-points) on 16 vCPUs (Intel Xeon), summing to 27 min.", "BoltzTraP2, band interpolation and Boltzmann transport, 5 runs (20 atoms, 10 bands): from 2 s (50 irreducible k-points) to 21 s (2,277 irreducible k-points) on 4 vCPUs (AMD EPYC), summing to 31 s.", "BoltzTraP2, band interpolation and Boltzmann transport (20 atoms, 10 bands, 6,300 irreducible k-points): 83 s on 32 vCPUs (AMD EPYC).", "Together these used 8.0 vCPU-hours."]}}